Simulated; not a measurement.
{"formula": "Rb2Zn2F7", "space_group": "Cmmm", "property": "orbital make-up of the electronic states", "method": {"name": "r²SCAN, with Löwdin's projections of the states", "program": "our DFT code", "known_error": "In our tests on 61 crystals, our DFT code and VASP agreed within 0.05 eV on a centre and 1 point on a share nine times in ten, but another choice of orbitals often changes a share by 10 to 60% of itself, and typically moves a centre by 0.1 eV, or by 0.3 for an early metal's d and 0.7 for a metal's p."}, "notes": ["Our DFT code projects the states on free atoms' orbitals, made orthogonal by Löwdin's method, and our own script averages over energy, so counts and shares are approximate.", "A shell's centre is the mean energy of the middle 80% of its filled states, over all its element's atoms, and its marks are the means around their 10% and 90% points. Its count includes its share of the bonds, so a formally empty shell has one too.", "What a shell has below the lowest energy that is counted, as in the 2s bands of N, O and F, is left out, so its count can be short.", "In our tests against measurement (in arXiv:1505.05245 and arXiv:2007.11150), r²SCAN put the d states of Zn and Cd 1.6 to 3.2 eV too high.", "Energies are from the Fermi level, and states are counted down to −12 eV, or −17 for Rb 4p and Zn 3d. A shell may have gaps between its marks, so its centre is a mean and needn't be a level. Weight in a distant band can pull a mark far out, and the centre too.", "Densities of states are of both spins, and are converged to about 5%, except beside narrow peaks and in dips. Those at the Fermi level are averaged over about 0.1 eV, so beside a steep edge they take in its tail.", "The empty d shell of Rb isn't projected on, though those of Ca, Sr and Ba are. So the other atoms' figures take in part of that weight, and can read up to about a fifth higher than they would beside one of those three.", "The rest of the states lies in shells that aren't named, such as most elements' outer s, or in no orbital, as between the atoms. Most metals' empty p shells aren't projected on, so their neighbours' counts and shares take in part of that weight.", "These states are calculated without spin–orbit coupling, which would split Rb 4p.", "The remaining notes are on the crystal's structure and ground state.", "Without a U, r²SCAN can turn an insulating oxide or halide with moments into a metal.", "r²SCAN can give a metal moments that are too large, or that the real one lacks, and can choose the wrong order."], "values": {"filled_shells": {"Rb 4p": {"electrons_per_atom": 6.0, "centre_eV": -7.78, "lower_mark_eV": -8.0, "upper_mark_eV": -7.5}, "Zn 3d": {"electrons_per_atom": 9.8, "centre_eV": -4.34, "lower_mark_eV": -5.5, "upper_mark_eV": -1.6}, "F 2p": {"electrons_per_atom": 5.7, "centre_eV": -2.17, "lower_mark_eV": -5.0, "upper_mark_eV": -1.0}}, "states_at_the_fermi_level_per_eV_per_atom": 0.11, "mean_states_per_eV_per_atom_in_ranges_from_the_fermi_level": {"−1.5 to 0 eV": 0.89, "−0.3 to 0 eV": 0.23, "0 to 0.3 eV": 0.12, "0 to 1.5 eV": 0.061}, "shares_at_the_fermi_level_percent": {"F 2p": 67, "Zn 3d": 30, "the rest": 2}, "states_at_the_fermi_level_per_eV_per_atom_of_its_element": {"Zn 3d": 0.18, "F 2p": 0.12}}, "structure": {"cell": {"a": 7.583, "b": 12.432, "c": 3.791}, "sites": [["Rb", "4i", 0, 0.2688, 0], ["Zn", "4h", 0.2409, 0, 0.5], ["F", "2c", 0.5, 0, 0.5], ["F", "4g", 0.1948, 0, 0], ["F", "8q", 0.2149, 0.1482, 0.5]], "relaxed_in": "r²SCAN", "starting_structure": "a calculated one from the Alexandria database"}, "ground_state": {"method": "r²SCAN", "program": "our DFT code", "energy_above_hull_meV_per_atom": 68, "magnetic_order": "antiferromagnetic"}, "notes_on_the_results": {"notes": ["Within 1.5 eV of the Fermi level the density of states, per eV and atom and averaged over about 0.1 eV, is highest (2.59) at the lower end of that range. Within 1.5 eV of the Fermi level it is lowest (0.000) at the upper end of that range."]}, "run_times": {"this_property": ["Our DFT code, r²SCAN single point with density of states (22 atoms, 135 k-points, 918-point k-mesh for the density of states, spin-polarised): 58 s on 16 vCPUs (Intel Xeon)."]}}